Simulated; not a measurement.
{"formula": "HfFe2Si2", "space_group": "Pbcm", "property": "Raman spectrum", "method": {"name": "harmonic modes at Γ, from force constants by displacements in r²SCAN", "program": "The DFT code, with our own scripts for the modes and their symmetries", "known_error": "In our tests on 8 metals, half of 23 measured Raman lines were met within 2.1%, but three were 13 to 15% off."}, "notes": ["Only a few kinds of bond are examined in naming a mode's motion, so it may also stretch others.", "The lines' areas aren't calculated.", "Scattering by magnons is left out.", "The k-points can move a metal's low modes far: in our tests a denser mesh raised one by half in one metal, and made a large imaginary one real in another.", "The values leave out spin–orbit coupling.", "The remaining notes are on the crystal's structure and ground state.", "r²SCAN can give a metal moments that are too large, or that the real one lacks, and can choose the wrong order."], "caution": "Some of these results are doubtful; see the notes after them.", "structure": {"cell": {"a": 7.42, "b": 7.1, "c": 4.992}, "sites": [["Hf", "4d", 0.2476, 0.1005, 0.25], ["Fe", "4c", 0.6135, 0.25, 0], ["Fe", "4d", 0.1103, 0.4865, 0.25], ["Si", "4c", 0.9425, 0.25, 0], ["Si", "4d", 0.4162, 0.4501, 0.25]], "relaxed_in": "r²SCAN", "starting_structure": "a calculated one from the Materials Project"}, "values": {"lines_allowed_by_symmetry": 30, "strongest_line_cm-1": null, "strongest_line_percent_of_area": null, "strongest_line_efficiency_1e-9_per_cm_per_sr": null, "total_efficiency_1e-9_per_cm_per_sr": null, "lines": [{"frequency_cm-1": 93, "symmetry": "B2g", "kinetic_energy_and_motion": "Hf 83%"}, {"frequency_cm-1": 100, "symmetry": "B1g", "kinetic_energy_and_motion": "Hf 96%"}, {"frequency_cm-1": 105, "symmetry": "B3g", "kinetic_energy_and_motion": "Hf 79%"}, {"frequency_cm-1": 110, "symmetry": "Ag", "kinetic_energy_and_motion": "Hf 96%"}, {"frequency_cm-1": 133, "symmetry": "Ag", "kinetic_energy_and_motion": "Hf 88%"}, {"frequency_cm-1": 138, "symmetry": "B1g", "kinetic_energy_and_motion": "Hf 92%"}, {"frequency_cm-1": 145, "symmetry": "B2g", "kinetic_energy_and_motion": "Fe 96%"}, {"frequency_cm-1": 170, "symmetry": "Ag", "kinetic_energy_and_motion": "Fe 83%"}, {"frequency_cm-1": 181, "symmetry": "B2g", "kinetic_energy_and_motion": "Fe 66%, Si 29%"}, {"frequency_cm-1": 185, "symmetry": "B1g", "kinetic_energy_and_motion": "Fe 80%"}, {"frequency_cm-1": 206, "symmetry": "B2g", "kinetic_energy_and_motion": "Si 80%, Fe 20%"}, {"frequency_cm-1": 208, "symmetry": "B3g", "kinetic_energy_and_motion": "Fe 90%"}, {"frequency_cm-1": 210, "symmetry": "B1g", "kinetic_energy_and_motion": "Fe 94%"}, {"frequency_cm-1": 221, "symmetry": "B3g", "kinetic_energy_and_motion": "Fe 83%"}, {"frequency_cm-1": 221, "symmetry": "Ag", "kinetic_energy_and_motion": "Fe 94%"}, {"frequency_cm-1": 222, "symmetry": "B2g", "kinetic_energy_and_motion": "Fe 75%, Si 19%"}, {"frequency_cm-1": 237, "symmetry": "B1g", "kinetic_energy_and_motion": "Fe 89%"}, {"frequency_cm-1": 250, "symmetry": "Ag", "kinetic_energy_and_motion": "Fe 86%"}, {"frequency_cm-1": 262, "symmetry": "B1g", "kinetic_energy_and_motion": "Fe 90%"}, {"frequency_cm-1": 280, "symmetry": "B3g", "kinetic_energy_and_motion": "Si 91%"}, {"frequency_cm-1": 308, "symmetry": "B3g", "kinetic_energy_and_motion": "Si 77%, Fe 21%; stretches Fe–Si"}, {"frequency_cm-1": 321, "symmetry": "B2g", "kinetic_energy_and_motion": "Si 69%, Fe 27%; stretches Fe–Si"}, {"frequency_cm-1": 329, "symmetry": "Ag", "kinetic_energy_and_motion": "Si 87%; stretches Fe–Si"}, {"frequency_cm-1": 352, "symmetry": "Ag", "kinetic_energy_and_motion": "Si 88%; stretches Fe–Si"}, {"frequency_cm-1": 360, "symmetry": "B1g", "kinetic_energy_and_motion": "Si 90%; stretches Fe–Si"}, {"frequency_cm-1": 362, "symmetry": "B1g", "kinetic_energy_and_motion": "Si 90%; stretches Fe–Si"}, {"frequency_cm-1": 428, "symmetry": "B2g", "kinetic_energy_and_motion": "Si 90%; stretches Fe–Si"}, {"frequency_cm-1": 429, "symmetry": "Ag", "kinetic_energy_and_motion": "Si 87%; stretches Fe–Si"}, {"frequency_cm-1": 431, "symmetry": "B1g", "kinetic_energy_and_motion": "Si 84%, Fe 16%; stretches Fe–Si"}, {"frequency_cm-1": 498, "symmetry": "B1g", "kinetic_energy_and_motion": "Si 92%; stretches Fe–Si"}], "optical_modes_by_where_symmetry_allows_them": {"Raman": "8Ag + 10B1g + 7B2g + 5B3g", "infrared": "6B1u + 9B2u + 7B3u", "neither Raman nor infrared": "5Au"}}, "ground_state": {"method": "r²SCAN", "program": "dft", "energy_above_hull_meV_per_atom": 0, "magnetic_order": "antiferromagnetic"}, "notes_on_the_results": {"notes": ["In r²SCAN the crystal has no gap, so any laser would be in resonance.", "A separate calculation of its harmonic spectrum, by frozen waves, found no imaginary mode at its own wavevectors."]}, "run_times": {"this_property": ["r²SCAN finite-difference Γ-point phonons with their ground state (20 atoms, 350 k-points, spin-polarised): 2.6 h on 16 vCPUs (Intel Xeon)."]}}